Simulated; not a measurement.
{"formula": "Ba4GaI2Br", "space_group": "P2/m", "property": "plasma frequency and Fermi velocity", "method": {"name": "r²SCAN+rVV10", "program": "The DFT code and BoltzTraP2 26.3.1", "known_error": "In our tests on 28 metals, its plasma frequencies missed the measured ones by 13% in the median and were mostly too high, most of all in the magnets Fe and FeSn, at 1.7 and 2.6 times the measured."}, "notes": ["BoltzTraP2 interpolated the bands from 180 irreducible k-points. The sums over the Fermi surface are at 300 K, without spin–orbit coupling. The plasma frequency is Drude's, unscreened. All electrons are taken to have one mean free path λ, which isn't calculated. Correlations that make electrons heavier are left out."], "values": {"plasma_frequency_eV": 1.76, "rms_fermi_velocity_1e5_m_per_s": 3.59, "resistivity_times_mean_free_path_1e-16_ohm_m2": 61.5, "lowest_plasma_frequency_eV": 1.66, "highest_plasma_frequency_eV": 1.9, "resistivity_times_mean_free_path_along_best_axis_1e-16_ohm_m2": 55.0, "resistivity_times_mean_free_path_along_worst_axis_1e-16_ohm_m2": 67.9}, "structure": {"cell": {"a": 8.4, "b": 4.686, "c": 8.786, "beta": 107.71}, "sites": [["Ba", "2m", 0.2463, 0, 0.7764], ["Ba", "2n", 0.2336, 0.5, 0.2241], ["Ga", "1a", 0, 0, 0], ["I", "1f", 0, 0.5, 0.5], ["I", "1g", 0.5, 0, 0.5], ["Br", "1e", 0.5, 0.5, 0]], "relaxed_in": "r²SCAN+rVV10", "starting_structure": "a calculated one from the Alexandria database"}, "ground_state": {"method": "r²SCAN+rVV10", "program": "dft", "energy_above_hull_meV_per_atom": 17, "magnetic_order": "none"}, "notes_on_the_results": {"notes": ["The plasma frequency is 1.90 eV at 3° from [101], 1.70 along b and 1.66 at 6° from [10−1], with a root mean square of 1.76. On their own k-mesh, these sums have 0.38 states per eV and atom at the Fermi level.", "The resistivity times λ is 55.0 × 10⁻¹⁶ Ω m² along [101], 62.9 along b and 67.9 at 4° from [10−1], with a harmonic mean of 61.5."]}, "run_times": {"this_property": ["r²SCAN+rVV10 single point with band energies, 3 runs (8 atoms, 140 k-points): from 17 s (bands at 72 k-points) to 22 s (bands at 320 k-points) on 16 vCPUs (Intel Xeon), summing to 57 s.", "BoltzTraP2, band interpolation and Boltzmann transport, 2 runs (8 atoms, 5 bands): 2 s (72 irreducible k-points) and 2 s (180 irreducible k-points) on 4 vCPUs (AMD EPYC).", "Together these used 15 vCPU-minutes."]}}